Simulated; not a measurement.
{"formula": "CsDyZnSe3", "space_group": "Cmcm", "property": "phonon spectrum", "method": {"name": "harmonic phonons by finite displacements in r²SCAN+rVV10", "program": "Our DFT code for the forces and phonopy 4.13 for the interpolation, with our own scripts for the force constants and sums", "known_error": "In our tests of r²SCAN on insulators without moments, the highest optical frequency at Γ, without any longitudinal shift, was typically 1.3% from the measured one (91 crystals) and the entropy at 298 K 1.2% (62), with nine in ten within about 6 and 4%, but one soft polar mode was 30% too low."}, "notes": ["The force constants are from frozen waves at 6 distinct wavevectors, on a superlattice that is at least 8 Å across.", "The LO–TO splitting is from Born charges and ε∞ found by perturbation theory in our DFT code with r²SCAN.", "The optical frequencies at Γ are without the shift of the longitudinal modes.", "On a superlattice under 10 Å across the displacements may be off by 5% or more, since it has few of the long waves on which they rest.", "The sums over the modes are given whether or not the crystal survives to each temperature, and leave out anharmonicity and thermal expansion.", "The sums also lack the part of the 4f electrons that are held in the core.", "An instability between the calculated wavevectors could be missed, as could a weak one to a uniform strain.", "The Debye temperature is that of a Debye spectrum with the same mean frequency, and can lie far from the usual one, which rests on the sound waves.", "The dispersion's lines are in the reciprocal axes of the conventional cell, and run from Γ up to the wave that doubles the primitive cell. A point with * is interpolated, which is least sure for the lowest branches, and can make a real mode imaginary. At ζ = 0 the longitudinal modes have their shift for that direction. On a superlattice under 10 Å across, a low mode with * can be off by half or more, as one was in our test of HfVGe.", "Wavevectors q are in the reciprocal axes of the conventional cell. After ≡ comes the shortest equivalent one.", "Our tests of these vibrations against measurement had no crystal with a partly filled 4f shell in the core.", "The remaining notes are on the crystal's structure and ground state.", "Dy is calculated as trivalent, with its 4f electrons held in the core, so their moment and levels are left out. Its PAW file is pslibrary's, regenerated with an added f projector that was set by agreement with VASP.", "The gap in r²SCAN+rVV10 is usually too narrow, but the 4f levels that are left out, above all Pr's and Tb's, can really lie inside a wide gap, and make the real one narrower still."], "structure": {"cell": {"a": 4.119, "b": 15.79, "c": 10.877}, "sites": [["Cs", "4c", 0, 0.259, 0.25], ["Dy", "4a", 0, 0, 0], ["Zn", "4c", 0, 0.5407, 0.25], ["Se", "4c", 0, 0.9459, 0.25], ["Se", "8f", 0, 0.3809, 0.5582]], "relaxed_in": "r²SCAN+rVV10", "starting_structure": "a measured one from the Crystallography Open Database"}, "values": {"has_imaginary_modes": false, "highest_frequency_cm-1": 245, "optical_frequencies_at_gamma_cm-1": [36, 47, 52, 52, 52, 57, 63, 77, 77, 80, 82, 83, 86, 96, 112, 128, 128, 129, 131, 148, 149, 152, 154, 158, 166, 169, 172, 174, 191, 197, 220, 233, 235], "highest_longitudinal_frequency_at_gamma_cm-1": 245, "frequencies_at_zone_boundary_cm-1": {"q = (1, 0, 0) ≡ (0, 1, 0)": [20, 27, 31, 42, 42, 50, 50, 52, 57, 63, 68, 74, 80, 83, 84, 86, 97, 115, 128, 128, 129, 131, 148, 150, 152, 154, 160, 166, 172, 173, 175, 190, 198, 230, 230, 237], "q = (0, 0, 1/2)": [22, 22, 30, 30, 46, 46, 56, 56, 66, 66, 72, 72, 80, 80, 82, 82, 106, 106, 128, 128, 130, 130, 151, 151, 153, 153, 168, 168, 169, 169, 197, 197, 207, 207, 242, 242], "q = (1, 0, 1/2) ≡ (0, 1, 1/2)": [30, 30, 40, 40, 50, 50, 52, 52, 60, 60, 70, 70, 79, 79, 80, 80, 107, 107, 128, 128, 130, 130, 151, 151, 153, 153, 165, 165, 171, 171, 192, 192, 209, 209, 238, 238], "q = (1/2, 1/2, 0)": [40, 42, 50, 58, 61, 62, 68, 69, 69, 72, 77, 79, 90, 95, 105, 105, 110, 111, 130, 138, 145, 146, 149, 153, 160, 164, 165, 167, 169, 169, 185, 186, 187, 193, 226, 234], "q = (1/2, 1/2, 1/2)": [41, 41, 56, 56, 63, 63, 68, 68, 77, 77, 80, 80, 83, 83, 106, 106, 111, 111, 133, 133, 147, 147, 154, 154, 156, 156, 166, 166, 172, 172, 188, 188, 189, 189, 231, 231]}, "dispersion_cm-1": {"(ζ, 0, 0)": {"ζ = 0": [0, 0, 0, 36, 47, 52, 52, 52, 58, 63, 77, 77, 80, 82, 83, 86, 96, 112, 128, 128, 131, 148, 148, 149, 152, 158, 166, 169, 172, 174, 191, 197, 198, 220, 233, 235], "ζ = 1/2*": [41, 41, 52, 58, 59, 62, 66, 69, 70, 72, 77, 80, 90, 95, 104, 107, 109, 111, 130, 138, 145, 146, 149, 153, 160, 164, 165, 167, 169, 169, 185, 187, 187, 193, 226, 234], "ζ = 1": [20, 27, 31, 42, 42, 50, 50, 52, 57, 63, 68, 74, 80, 83, 84, 86, 97, 115, 128, 128, 129, 131, 148, 150, 152, 154, 160, 166, 172, 173, 175, 190, 198, 230, 230, 237]}, "(0, ζ, 0)": {"ζ = 0": [0, 0, 0, 36, 47, 52, 52, 52, 57, 63, 77, 78, 80, 83, 86, 93, 96, 112, 128, 128, 129, 131, 148, 149, 152, 154, 158, 166, 169, 172, 181, 191, 197, 230, 233, 235], "ζ = 1/2*": [14, 18, 27, 34, 46, 48, 52, 54, 55, 66, 71, 76, 83, 83, 86, 88, 97, 113, 128, 128, 129, 131, 148, 150, 152, 154, 159, 166, 170, 172, 178, 191, 198, 230, 232, 236], "ζ = 1": [20, 27, 31, 42, 42, 50, 50, 52, 57, 63, 68, 74, 80, 83, 84, 86, 97, 115, 128, 128, 129, 131, 148, 150, 152, 154, 160, 166, 172, 173, 175, 190, 198, 230, 230, 237]}, "(0, 0, ζ)": {"ζ = 0": [0, 0, 0, 37, 47, 52, 52, 52, 57, 64, 77, 77, 80, 82, 83, 86, 105, 112, 128, 128, 129, 131, 148, 152, 154, 158, 159, 166, 169, 174, 191, 197, 203, 220, 235, 245], "ζ = 1/4*": [11, 16, 27, 35, 41, 50, 53, 55, 57, 67, 75, 78, 81, 81, 82, 83, 105, 109, 128, 128, 129, 131, 149, 152, 154, 154, 164, 167, 169, 172, 193, 199, 203, 215, 237, 244], "ζ = 1/2": [22, 22, 30, 30, 46, 46, 56, 56, 66, 66, 72, 72, 80, 80, 82, 82, 106, 106, 128, 128, 130, 130, 151, 151, 153, 153, 168, 168, 169, 169, 197, 197, 207, 207, 242, 242]}}, "density_of_states": {"bin_width_cm-1": 20, "percent_of_modes": [0, 4, 13, 17, 9, 7, 8, 14, 12, 8, 2, 6, 0]}, "mean_frequency_cm-1": 120, "mean_frequency_by_element_cm-1": {"Cs": 58, "Dy": 102, "Zn": 143, "Se": 140}, "debye_temperature_of_the_mean_frequency_K": 231, "widest_gap_cm-1": 13, "branch_groups": [{"branches": 18, "range_cm-1": [0, 115], "kinetic_energy_percent": {"Cs": 33, "Se": 28, "Dy": 24, "Zn": 16}}, {"branches": 18, "range_cm-1": [128, 245], "kinetic_energy_percent": {"Se": 72, "Zn": 18}}], "zero_point_energy_meV_per_atom": 22.4, "vibrational_free_energy_meV_per_atom": {"50 K": 21, "100 K": 15, "200 K": -12, "298 K": -51, "600 K": -213, "1000 K": -488}, "vibrational_entropy_J_per_K_mol_atoms": {"50 K": 7.2, "100 K": 17.9, "200 K": 32.8, "298 K": 42.3, "600 K": 59.4, "1000 K": 72.1}, "isochoric_heat_capacity_J_per_K_mol_atoms": {"50 K": 11.4, "100 K": 19.1, "200 K": 23.2, "298 K": 24.1, "600 K": 24.7, "1000 K": 24.9}, "isochoric_specific_heat_at_298_K_J_per_g_K": 0.242, "mean_on_site_force_constant_N_per_m": {"Cs": 29, "Dy": 121, "Zn": 95, "Se": 102}, "rms_displacement_along_one_axis_at_298_K_Å": {"Cs": 0.147, "Dy": 0.1, "Zn": 0.115, "Se": 0.103}, "rms_displacement_along_one_axis_at_0_K_Å": {"Cs": 0.049, "Dy": 0.036, "Zn": 0.049, "Se": 0.043}, "rms_displacement_by_axis_at_298_K_Å": {"Cs": {"a": 0.132, "b": 0.127, "c": 0.178}, "Dy": {"a": 0.088, "b": 0.119, "c": 0.091}, "Zn": {"a": 0.113, "b": 0.131, "c": 0.1}, "Se": {"a": 0.099, "b": 0.109, "c": 0.1}}}, "ground_state": {"method": "r²SCAN+rVV10", "program": "our DFT code", "energy_above_hull_meV_per_atom": 0, "magnetic_order_without_4f_moments": "none"}, "notes_on_the_results": {"notes": ["The zone's boundary is listed only where a wave doubles the cell. The softest mode there has 45% of its kinetic energy on Se, 38% on Dy and 13% on Zn, and moves the atoms mostly along c."]}, "run_times": {"this_property": ["Our DFT code, r²SCAN+rVV10 single point, 56 runs: from 14 s (12 atoms, 64 k-points) to 43 s (24 atoms, 32 k-points) on 16 vCPUs (AMD EPYC), summing to 27 min.", "Our DFT code, r²SCAN DFPT permittivity and Born charges with their ground state (12 atoms, 81 k-points, 768-point k-mesh for the field's response in a reduced basis): 10 min on 16 vCPUs (AMD EPYC).", "phonopy, phonon spectrum and thermal properties from given force constants (12 atoms): 3 s on 4 vCPUs (AMD EPYC).", "phonopy, phonon density of states from given force constants (12 atoms): 2 s on 4 vCPUs (AMD EPYC).", "phonopy, phonon dispersion from given force constants (12 atoms): 2 s on 4 vCPUs (AMD EPYC).", "Together these used 9.9 vCPU-hours."]}}